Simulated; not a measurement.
{"formula": "GdReB4", "space_group": "Pbam", "property": "altermagnetism and spin splitting", "method": {"name": "r²SCAN", "program": "dft", "known_error": "Its classing of a given order agreed with a second analysis for all 137 antiferromagnets in our tests, so it is as sure as the calculated order and structure."}, "notes": ["These values belong to the calculated collinear order, which may well not be the real one, and another order would have others.", "In the calculated order, spins are opposed in all of the Gd–Gd pairs at 3.63 Å and in none at 3.78 Å. The real crystal's pattern can be another.", "The values leave out spin–orbit coupling.", "The remaining notes are on the crystal's structure and ground state.", "r²SCAN can choose the wrong magnetic order in a metal."], "caution": "Some of these results are doubtful; see the notes after them.", "structure": {"cell": {"a": 5.99, "b": 11.589, "c": 3.626}, "sites": [["Gd", "4g", 0.1254, 0.1505, 0], ["Re", "4g", 0.1312, 0.4135, 0], ["B", "4h", 0.0235, 0.6912, 0.5], ["B", "4h", 0.1133, 0.5468, 0.5], ["B", "4h", 0.1381, 0.9683, 0.5], ["B", "4h", 0.2149, 0.8159, 0.5]], "relaxed_in": "r²SCAN", "starting_structure": "a calculated one from the Materials Project"}, "values": {"is_altermagnet": false, "largest_spin_moment_within_a_sphere_μB": 6.94, "best_other_order_less_best_altermagnet_meV_per_magnetic_atom": -2.5}, "ground_state": {"method": "r²SCAN", "program": "dft", "energy_above_hull_meV_per_atom": 0, "magnetic_order": "antiferromagnetic", "kind_of_order_is_decided_in_this_method": false}, "notes_on_the_results": {"notes": ["It isn't an altermagnet, since a translation takes one spin's atoms to the other's, which makes the two spins' bands the same at every k-point. Of the orders that were searched, the best altermagnet lies within 4 meV per Gd of it, which is too close to rank. That compares the best order of each sort on the structure and k-points of the search's rougher runs, and so leaves out what each gains by relaxing.", "The remaining notes are on the crystal's structure and ground state.", "The magnetic order is undecided, since the lowest states are too close to rank with confidence."]}}